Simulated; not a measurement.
{"formula": "HfPd2Pt", "space_group": "I4/mmm", "property": "electric field gradients and quadrupole couplings", "method": {"name": "r²SCAN", "program": "our DFT code", "known_error": "These runs use's own PAW data, which differ from the ground state's."}, "notes": ["The gradients are for atoms at rest. Vzz is the tensor's principal value of largest size. A coupling is the size of eQVzz/h, for the isotope's tabulated quadrupole moment Q (Stone, IAEA, INDC(NDS)-0833, 2021).", "Spin–orbit coupling is left out, which can move the gradients at and beside Hf and Pt. In our tests it moved some heavy elements' by next to nothing, and Bi's in Bi₂Se₃ by over half.", "We haven't compared a gradient at Pt with measurement, so the known error doesn't cover it."], "caution": "Some of these results are doubtful; see the notes after them.", "values": {"sites": {"Hf": {"Vzz_1e21_V_per_m2": -2.5, "asymmetry": 0.0, "isotope": "177Hf", "quadrupole_coupling_size_MHz": 204, "highest_NQR_line_MHz": 43.6}, "Pd": {"Vzz_1e21_V_per_m2": 5.71, "asymmetry": 0.0, "isotope": "105Pd", "quadrupole_coupling_size_MHz": 91.1, "highest_NQR_line_MHz": 27.3}, "Pt": {"Vzz_1e21_V_per_m2": -31.2, "asymmetry": 0.0, "Vzz_axis": "along c"}}}, "structure": {"cell": {"a": 3.974, "c": 8.106}, "sites": [["Hf", "2a", 0, 0, 0], ["Pd", "4d", 0, 0.5, 0.25], ["Pt", "2b", 0, 0, 0.5]], "relaxed_in": "r²SCAN", "starting_structure": "a calculated one from the Alexandria database"}, "ground_state": {"method": "r²SCAN", "program": "our DFT code", "energy_above_hull_meV_per_atom": 77, "magnetic_order": "none"}, "notes_on_the_results": {"notes": ["By Löwdin's projections in our DFT code, Pt's d orbitals hold 9.04 electrons, and dxy + dx²−y² − (dxz + dyz)/2 − dz² is −0.09, with z along the axis of Vzz. These counts move charge from anions to cations, so they compare only between sites with like neighbours, and to about 0.03 electron. A positive imbalance makes Vzz more positive, but uneven p orbitals, which aren't counted, often outweigh it.", "The gradient at Pd and Pt is what is left of large parts that cancel. In our repeats of gradients over 0.3 × 10²¹ V/m² that passed our other checks, our DFT code's and VASP's sizes differed by over a quarter at 3 of 36 sites of Pd.", "At Hf and Pd, a coarser mesh of k-points may change the gradient by up to a quarter, or by 0.04 × 10²¹ V/m² where it is small.", "The remaining notes are on the crystal's structure and ground state.", "The crystal lies 77 meV per atom above another structure of this formula, one from Alexandria in space group P4/mmm."]}, "run_times": {"this_property": ["Our DFT code, r²SCAN single point with electric field gradients (4 atoms, 16,000 k-points): 2.6 min on 4 vCPUs (Intel Xeon).", "Our DFT code, r²SCAN single point with electric field gradients on a coarser k-mesh as a check (4 atoms, 6,615 k-points): 38 s on 4 vCPUs (Intel Xeon).", "Our DFT code, r²SCAN single point (4 atoms, 3,200 k-points): 30 s on 4 vCPUs (Intel Xeon).", "Together these used 15 vCPU-minutes."]}}